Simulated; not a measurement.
{"formula": "K3PaPu2Se6", "space_group": "C2/m", "property": "magnetic ground state among collinear orders", "method": {"name": "r²SCAN+rVV10", "program": "dft", "known_error": "On compounds of Ce, Yb and the actinides in our tests, it told rightly whether a magnet has a net moment or is an antiferromagnet in 29 of 41, and gave moments to 30 of 43 that have no magnetic order."}, "notes": ["The moments are spins alone, and a site's is that within a sphere whose radius is about 0.4 of its atom's shortest bond.", "A label such as Se1 counts that element's sites, in the structure's order.", "The values with spin–orbit coupling rest on a further run, with no atom moved and the spins started along c. All the others leave it out. A small change in an actinide's spin doesn't show that the coupling matters little.", "The polarisation is averaged over about 0.1 eV.", "Few compounds of Pa have been made, so a missing competing phase is likelier than usual.", "A partly filled 5f shell has several states in r²SCAN, and a calculation can end in one that is up to 0.1 eV per atom above the lowest, with another gap and another ranking of the magnetic orders.", "The moments on protactinium and plutonium are the spins alone, without the orbital moment, which opposes the spin and is usually as large or larger. The real moments on protactinium and plutonium, and their order, may be quite different, or they may vanish. With five 5f electrons plutonium's real moment is about 1 μB at most, and with six it is zero, so a larger spin here doesn't mean a larger real moment.", "r²SCAN+rVV10 can give a metal moments that are too large, or that the real one lacks, and can choose the wrong order."], "caution": "Some of these results are doubtful; see the notes after them.", "structure": {"cell": {"a": 7.42, "b": 12.927, "c": 7.935, "beta": 108.32}, "sites": [["K", "2a", 0, 0, 0], ["K", "4g", 0, 0.331, 0], ["Pa", "2d", 0, 0.5, 0.5], ["Pu", "4h", 0, 0.1664, 0.5], ["Se", "4i", 0.245, 0, 0.7113], ["Se", "8j", 0.2325, 0.3378, 0.7118]], "relaxed_in": "r²SCAN+rVV10", "starting_structure": "a calculated one from the Alexandria database"}, "values": {"magnetic_order": "ferromagnetic", "kind_of_order_is_decided_in_this_method": false, "net_moment_μB_per_formula_unit": 12.0, "magnetisation_T": 0.39, "site_moments_μB": {"Pa": 1.1, "Pu": 5.1, "Se1": -0.06, "Se2": -0.05}, "spin_polarisation_at_fermi_level_percent": 100, "whole_band_gap_of_the_insulating_spin_eV": 3.06, "with_spin_orbit": {"sizes_of_spin_moments_μB": {"Pa": 1.01, "Pu": 4.89}, "net_spin_moment_μB_per_formula_unit": 11.61}, "without_it_on_the_same_k_points": {"sizes_of_spin_moments_μB": {"Pa": 1.08, "Pu": 5.1}, "net_spin_moment_μB_per_formula_unit": 12.0}, "list_of_orders": [{"order": "spins opposed in none of the Pa–Pu pairs at 4.29 Å, 2/3 of the Pu–Pu pairs at 4.30 Å, none of the Pa–Pa pairs at 7.42 Å and all of the Pa–Pu pairs at 7.93 Å", "energy_meV_per_magnetic_atom": -19.2}, {"order": "spins opposed in all of the Pa–Pu pairs at 4.29 Å, 2/3 of the Pu–Pu pairs at 4.30 Å, none of the Pa–Pa pairs at 7.42 Å and none of the Pa–Pu pairs at 7.93 Å", "energy_meV_per_magnetic_atom": -6.0}, {"order": "parallel spins", "energy_meV_per_magnetic_atom": 0}]}, "ground_state": {"method": "r²SCAN+rVV10", "program": "dft", "energy_above_hull_meV_per_atom": 0}, "notes_on_the_results": {"notes": ["By their coarse meshes of k-points, the list's energies can be several meV off.", "The magnetic order is undecided, since the lowest states are too close to rank with confidence. One of them has a net moment of 0.1 μB per formula unit, and the values are for another.", "This is the lowest state found from 15 collinear starts. The list's distances and energies, per Pa or Pu atom, are from rougher runs with fewer k-points, on the structure relaxed from parallel spins. With the two compared states relaxed and with the full k-points, the best other state (spins opposed in half of the Pa–Pu pairs at 4.29 Å, 2/3 of Pu–Pu at 4.30 Å, none of Pa–Pa at 7.42 Å and half of Pa–Pu at 7.93 Å) lies 24 meV per Pa or Pu atom higher. The list leaves out further states, from +0.5 up.", "The rougher runs and the final ones disagree by far more than their k-points explain, so they probably reached different fillings of the orbitals. So the differences from parallel spins in the list aren't couplings of the spins, and the order is in doubt.", "The ground state's Fermi level lies less than 0.1 eV above a gap of about 0.3 eV, with 1 electron between them for every 12 atoms. It is a half-metal, with its gap in the minority spin. r²SCAN puts the filled 5f levels of protactinium and plutonium too high and the empty ones too low, which can close a gap, and then makes its magnetic order and spin polarisation unreliable."]}}